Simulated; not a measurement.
{"material": "amorphous Y₀.₈Al₀.₂O₁.₅ on 4H-SiC", "family": "amorphous insulators on GaN and silicon carbide", "design": {"channel": "4H-SiC", "host": "Y", "guest": "Al", "share": 0.2, "nitrogen": 0}, "what": "one periodic stack of amorphous Y₀.₈Al₀.₂O₁.₅ and 4H-SiC(0001), with two interfaces", "formula": "Al8Y32C120H24O72Si120", "method": "Quenched from the melt with the learned potential PET-MAD, and partly relaxed in r²SCAN with the channel's inner planes held. The barriers use this stack's line-up, HSE06 edges for the channel, and dielectric-dependent PBE0 edges for the vibrating glass. The channel is two mirrored halves, whose backs are capped with hydrogen and face each other across a gap.", "check_against_measurements": {"summary": "Barriers for holes were compared with 18 photoemission values from three groups, mostly of simple oxides on GaN. A change of insulator within one group's values was 0.63 eV off, against 1.03 eV for predicting no change, but among the metal oxides alone it was hardly better than predicting no change. Barriers for electrons failed the same check (1.6 eV off, no better than no change), and oxynitrides, the interface's own dipole and the other properties are unchecked.", "properties": {"barrier for holes": {"bar": "missed, with an error in a change of 0.63 eV, where 0.5 was allowed and predicting no change gives 1.03", "least_change_taken_as_resolved": "0.65 eV"}}, "failed": {"barrier for electrons": "an error in a change of 1.63 eV, against a bar of 0.50 and 1.60 for predicting no change"}}, "known_limit": "Against 12 measured cases on GaN and SiC, ten of this method's conduction edges were within about 0.8 eV, as often high as low. MgO's was about 3 eV too low, and that of an oxide of Al and Ti 1.5 eV too high. So a change in the barrier for electrons between insulators was no better than predicting none.", "caveats": ["By our own rule, a cell is partly crystallised if its cations' strongest Bragg peak is over half a perfect crystal's. Glassy ones have 0.15 to 0.4 of it, and some lie between.", "The hybrid's gaps of these glasses can miss those of real films by about 2 eV either way. Silica's is 9.9 eV against a measured 8.9 (Afanas'ev and Stesmans, 2000), and MgO's barriers on GaN are 2.3 eV for holes and 0.1 for electrons, against a measured 1.2 and 2.8 (Supardan and colleagues, 2019)."], "quench_ps": 14.1, "partly_crystallised": false, "strongest_bragg_peak_of_the_cations": 0.345, "barriers_ev": {"electrons": 0.136, "holes": 2.821}, "r2scan_gap_at_one_k_point_ev": 2.197, "largest_force_left_ev_angstrom": 0.078, "structure_from_learned_potential": {"lattice_angstrom": [[9.228, 5.328, 0.0], [-9.228, 5.328, 0.0], [0.0, 0.0, 46.253]], "sites_fractional": [["Si", 0.0009, 0.5029, 0.5953], ["Si", 0.1629, 0.8342, 0.5929], ["Si", 0.9928, 0.9979, 0.5902], ["Si", 0.1656, 0.3347, 0.5948], ["Si", 0.3345, 0.67, 0.5944], ["Si", 0.336, 0.1672, 0.5926], ["Si", 0.4988, 0.5003, 0.5943], ["Si", 0.6656, 0.8343, 0.5892], ["Si", 0.4989, 0.0002, 0.5902], ["Si", 0.6657, 0.3316, 0.5939], ["Si", 0.831, 0.67, 0.5926], ["Si", 0.8382, 0.173, 0.5921], ["C", 0.1663, 0.6681, 0.5805], ["C", 0.3307, 0.9997, 0.5786], ["C", 0.1659, 0.1672, 0.5803], ["C", 0.3325, 0.5007, 0.5808], ["C", 0.4977, 0.8327, 0.578], ["C", 0.5003, 0.3352, 0.5796], ["C", 0.6639, 0.6646, 0.5787], ["C", 0.8317, 0.0038, 0.5772], ["C", 0.6683, 0.1682, 0.5787], ["C", 0.8337, 0.502, 0.5809], ["C", 0.9976, 0.8333, 0.5783], ["C", 0.0035, 0.3392, 0.5797], ["Si", 0.1664, 0.6664, 0.5389], ["Si", 0.3324, 0.9998, 0.5379], ["Si", 0.1669, 0.1674, 0.5385], ["Si", 0.333, 0.4999, 0.539], ["Si", 0.4989, 0.8327, 0.5376], ["Si", 0.5002, 0.334, 0.5385], ["Si", 0.6658, 0.6653, 0.5379], ["Si", 0.833, 0.0011, 0.5372], ["Si", 0.6673, 0.1673, 0.538], ["Si", 0.8336, 0.5003, 0.539], ["Si", 0.9996, 0.8329, 0.5377], ["Si", 0.0011, 0.3351, 0.5386], ["C", 0.1667, 0.5, 0.5246], ["C", 0.3333, 0.8333, 0.5246], ["C", 0.1667, 1.0, 0.5246], ["C", 0.3333, 0.3333, 0.5246], ["C", 0.5, 0.6667, 0.5246], ["C", 0.5, 0.1667, 0.5246], ["C", 0.6667, 0.5, 0.5246], ["C", 0.8333, 0.8333, 0.5246], ["C", 0.6667, 1.0, 0.5246], ["C", 0.8333, 0.3333, 0.5246], ["C", 0.0, 0.6667, 0.5246], ["C", 0.0, 0.1667, 0.5246], ["Si", 0.1667, 0.5, 0.4836], ["Si", 0.3333, 0.8333, 0.4836], ["Si", 0.1667, 1.0, 0.4836], ["Si", 0.3333, 0.3333, 0.4836], ["Si", 0.5, 0.6667, 0.4836], ["Si", 0.5, 0.1667, 0.4836], ["Si", 0.6667, 0.5, 0.4836], ["Si", 0.8333, 0.8333, 0.4836], ["Si", 0.6667, 1.0, 0.4836], ["Si", 0.8333, 0.3333, 0.4836], ["Si", 0.0, 0.6667, 0.4836], ["Si", 0.0, 0.1667, 0.4836], ["C", 0.1667, 0.6667, 0.47], ["C", 0.3333, 0.0, 0.47], ["C", 0.1667, 0.1667, 0.47], ["C", 0.3333, 0.5, 0.47], ["C", 0.5, 0.8333, 0.47], ["C", 0.5, 0.3333, 0.47], ["C", 0.6667, 0.6667, 0.47], ["C", 0.8333, 0.0, 0.47], ["C", 0.6667, 0.1667, 0.47], ["C", 0.8333, 0.5, 0.47], ["C", 0.0, 0.8333, 0.47], ["C", 0.0, 0.3333, 0.47], ["Si", 0.1667, 0.6667, 0.4292], ["Si", 0.3333, 0.0, 0.4292], ["Si", 0.1667, 0.1667, 0.4292], ["Si", 0.3333, 0.5, 0.4292], ["Si", 0.5, 0.8333, 0.4292], ["Si", 0.5, 0.3333, 0.4292], ["Si", 0.6667, 0.6667, 0.4292], ["Si", 0.8333, 0.0, 0.4292], ["Si", 0.6667, 0.1667, 0.4292], ["Si", 0.8333, 0.5, 0.4292], ["Si", 0.0, 0.8333, 0.4292], ["Si", 0.0, 0.3333, 0.4292], ["C", 1.0, 0.5, 0.4157], ["C", 0.1667, 0.8333, 0.4157], ["C", 0.0, 0.0, 0.4157], ["C", 0.1667, 0.3333, 0.4157], ["C", 0.3333, 0.6667, 0.4157], ["C", 0.3333, 0.1667, 0.4157], ["C", 0.5, 0.5, 0.4157], ["C", 0.6667, 0.8333, 0.4157], ["C", 0.5, 1.0, 0.4157], ["C", 0.6667, 0.3333, 0.4157], ["C", 0.8333, 0.6667, 0.4157], ["C", 0.8333, 0.1667, 0.4157], ["Si", 1.0, 0.5, 0.3747], ["Si", 0.1667, 0.8333, 0.3747], ["Si", 0.0, 0.0, 0.3747], ["Si", 0.1667, 0.3333, 0.3747], ["Si", 0.3333, 0.6667, 0.3747], ["Si", 0.3333, 0.1667, 0.3747], ["Si", 0.5, 0.5, 0.3747], ["Si", 0.6667, 0.8333, 0.3747], ["Si", 0.5, 1.0, 0.3747], ["Si", 0.6667, 0.3333, 0.3747], ["Si", 0.8333, 0.6667, 0.3747], ["Si", 0.8333, 0.1667, 0.3747], ["C", 0.1667, 0.6667, 0.3611], ["C", 0.3333, 0.0, 0.3611], ["C", 0.1667, 0.1667, 0.3611], ["C", 0.3333, 0.5, 0.3611], ["C", 0.5, 0.8333, 0.3611], ["C", 0.5, 0.3333, 0.3611], ["C", 0.6667, 0.6667, 0.3611], ["C", 0.8333, 0.0, 0.3611], ["C", 0.6667, 0.1667, 0.3611], ["C", 0.8333, 0.5, 0.3611], ["C", 0.0, 0.8333, 0.3611], ["C", 0.0, 0.3333, 0.3611], ["H", 0.1667, 0.6667, 0.338], ["H", 0.3333, 0.0, 0.338], ["H", 0.1667, 0.1667, 0.338], ["H", 0.3333, 0.5, 0.338], ["H", 0.5, 0.8333, 0.338], ["H", 0.5, 0.3333, 0.338], ["H", 0.6667, 0.6667, 0.338], ["H", 0.8333, 0.0, 0.338], ["H", 0.6667, 0.1667, 0.338], ["H", 0.8333, 0.5, 0.338], ["H", 0.0, 0.8333, 0.338], ["H", 0.0, 0.3333, 0.338], ["Si", 0.0024, 0.5022, 0.9996], ["Si", 0.1692, 0.8392, 0.9966], ["Si", 0.003, 0.0035, 0.9996], ["Si", 0.1694, 0.3383, 0.9986], ["Si", 0.3342, 0.6731, 0.9993], ["Si", 0.3358, 0.1731, 0.999], ["Si", 0.5013, 0.5041, 0.9999], ["Si", 0.6704, 0.8348, 0.9999], ["Si", 0.5003, 0.0051, 0.9984], ["Si", 0.6693, 0.3342, 0.0004], ["Si", 0.835, 0.67, 0.0012], ["Si", 0.8359, 0.1697, 0.0013], ["C", 0.1664, 0.6716, 0.0124], ["C", 0.3337, 0.0032, 0.0123], ["C", 0.1681, 0.1706, 0.0128], ["C", 0.3347, 0.5044, 0.0131], ["C", 0.5036, 0.8387, 0.0125], ["C", 0.5032, 0.3374, 0.0132], ["C", 0.6678, 0.6687, 0.0141], ["C", 0.836, 0.0024, 0.0136], ["C", 0.6672, 0.1677, 0.0138], ["C", 0.8355, 0.5023, 0.0135], ["C", 0.0036, 0.8372, 0.0129], ["C", 0.0028, 0.337, 0.0137], ["Si", 0.1664, 0.6678, 0.0537], ["Si", 0.3329, 0.0, 0.0536], ["Si", 0.1668, 0.1673, 0.054], ["Si", 0.3333, 0.5006, 0.054], ["Si", 0.5007, 0.8344, 0.0538], ["Si", 0.5004, 0.3339, 0.0542], ["Si", 0.6665, 0.6669, 0.0547], ["Si", 0.8338, 0.0002, 0.0545], ["Si", 0.6662, 0.1664, 0.0545], ["Si", 0.8338, 0.5003, 0.0544], ["Si", 0.0014, 0.8343, 0.0541], ["Si", 0.0009, 0.3343, 0.0544], ["C", 0.1667, 0.5, 0.0679], ["C", 0.3333, 0.8333, 0.0679], ["C", 0.1667, 1.0, 0.0679], ["C", 0.3333, 0.3333, 0.0679], ["C", 0.5, 0.6667, 0.0679], ["C", 0.5, 0.1667, 0.0679], ["C", 0.6667, 0.5, 0.0679], ["C", 0.8333, 0.8333, 0.0679], ["C", 0.6667, 1.0, 0.0679], ["C", 0.8333, 0.3333, 0.0679], ["C", 0.0, 0.6667, 0.0679], ["C", 0.0, 0.1667, 0.0679], ["Si", 0.1667, 0.5, 0.1089], ["Si", 0.3333, 0.8333, 0.1089], ["Si", 0.1667, 1.0, 0.1089], ["Si", 0.3333, 0.3333, 0.1089], ["Si", 0.5, 0.6667, 0.1089], ["Si", 0.5, 0.1667, 0.1089], ["Si", 0.6667, 0.5, 0.1089], ["Si", 0.8333, 0.8333, 0.1089], ["Si", 0.6667, 1.0, 0.1089], ["Si", 0.8333, 0.3333, 0.1089], ["Si", 0.0, 0.6667, 0.1089], ["Si", 0.0, 0.1667, 0.1089], ["C", 0.1667, 0.6667, 0.1225], ["C", 0.3333, 0.0, 0.1225], ["C", 0.1667, 0.1667, 0.1225], ["C", 0.3333, 0.5, 0.1225], ["C", 0.5, 0.8333, 0.1225], ["C", 0.5, 0.3333, 0.1225], ["C", 0.6667, 0.6667, 0.1225], ["C", 0.8333, 0.0, 0.1225], ["C", 0.6667, 0.1667, 0.1225], ["C", 0.8333, 0.5, 0.1225], ["C", 0.0, 0.8333, 0.1225], ["C", 0.0, 0.3333, 0.1225], ["Si", 0.1667, 0.6667, 0.1633], ["Si", 0.3333, 0.0, 0.1633], ["Si", 0.1667, 0.1667, 0.1633], ["Si", 0.3333, 0.5, 0.1633], ["Si", 0.5, 0.8333, 0.1633], ["Si", 0.5, 0.3333, 0.1633], ["Si", 0.6667, 0.6667, 0.1633], ["Si", 0.8333, 0.0, 0.1633], ["Si", 0.6667, 0.1667, 0.1633], ["Si", 0.8333, 0.5, 0.1633], ["Si", 0.0, 0.8333, 0.1633], ["Si", 0.0, 0.3333, 0.1633], ["C", 1.0, 0.5, 0.1768], ["C", 0.1667, 0.8333, 0.1768], ["C", 0.0, 0.0, 0.1768], ["C", 0.1667, 0.3333, 0.1768], ["C", 0.3333, 0.6667, 0.1768], ["C", 0.3333, 0.1667, 0.1768], ["C", 0.5, 0.5, 0.1768], ["C", 0.6667, 0.8333, 0.1768], ["C", 0.5, 1.0, 0.1768], ["C", 0.6667, 0.3333, 0.1768], ["C", 0.8333, 0.6667, 0.1768], ["C", 0.8333, 0.1667, 0.1768], ["Si", 1.0, 0.5, 0.2177], ["Si", 0.1667, 0.8333, 0.2177], ["Si", 0.0, 0.0, 0.2177], ["Si", 0.1667, 0.3333, 0.2177], ["Si", 0.3333, 0.6667, 0.2177], ["Si", 0.3333, 0.1667, 0.2177], ["Si", 0.5, 0.5, 0.2177], ["Si", 0.6667, 0.8333, 0.2177], ["Si", 0.5, 1.0, 0.2177], ["Si", 0.6667, 0.3333, 0.2177], ["Si", 0.8333, 0.6667, 0.2177], ["Si", 0.8333, 0.1667, 0.2177], ["C", 0.1667, 0.6667, 0.2314], ["C", 0.3333, 0.0, 0.2314], ["C", 0.1667, 0.1667, 0.2314], ["C", 0.3333, 0.5, 0.2314], ["C", 0.5, 0.8333, 0.2314], ["C", 0.5, 0.3333, 0.2314], ["C", 0.6667, 0.6667, 0.2314], ["C", 0.8333, 0.0, 0.2314], ["C", 0.6667, 0.1667, 0.2314], ["C", 0.8333, 0.5, 0.2314], ["C", 0.0, 0.8333, 0.2314], ["C", 0.0, 0.3333, 0.2314], ["H", 0.1667, 0.6667, 0.2545], ["H", 0.3333, 0.0, 0.2545], ["H", 0.1667, 0.1667, 0.2545], ["H", 0.3333, 0.5, 0.2545], ["H", 0.5, 0.8333, 0.2545], ["H", 0.5, 0.3333, 0.2545], ["H", 0.6667, 0.6667, 0.2545], ["H", 0.8333, 0.0, 0.2545], ["H", 0.6667, 0.1667, 0.2545], ["H", 0.8333, 0.5, 0.2545], ["H", 0.0, 0.8333, 0.2545], ["H", 0.0, 0.3333, 0.2545], ["Y", 0.1196, 0.4522, 0.8677], ["O", 0.8336, 0.6932, 0.6285], ["O", 0.633, 0.7556, 0.7279], ["O", 0.1525, 0.8347, 0.6285], ["O", 0.7846, 0.3088, 0.7754], ["Y", 0.977, 0.6626, 0.6609], ["Y", 0.422, 0.1141, 0.8295], ["O", 0.9904, 0.4894, 0.9635], ["O", 0.3319, 0.6835, 0.9646], ["O", 0.861, 0.7265, 0.9148], ["O", 0.5148, 0.7734, 0.9085], ["O", 0.0517, 0.9064, 0.7998], ["Y", 0.2271, 0.8339, 0.7872], ["O", 0.9341, 0.9276, 0.8562], ["O", 0.0716, 0.1965, 0.6904], ["Y", 0.0334, 0.1797, 0.93], ["Y", 0.0718, 0.0982, 0.7789], ["O", 0.3981, 0.0621, 0.784], ["O", 0.3448, 0.7482, 0.76], ["O", 0.6519, 0.1684, 0.8406], ["O", 0.8465, 0.0755, 0.7925], ["O", 0.7507, 0.5168, 0.6777], ["Y", 0.0314, 0.6641, 0.9286], ["Y", 0.242, 0.3424, 0.7225], ["O", 0.5514, 0.3602, 0.8073], ["Y", 0.0093, 0.3513, 0.6662], ["O", 0.2819, 0.8707, 0.8348], ["O", 0.6337, 0.2772, 0.7175], ["O", 0.5377, 0.5433, 0.9029], ["O", 0.3064, 0.1228, 0.6838], ["O", 0.4428, 0.4499, 0.7512], ["Y", 0.3729, 0.5646, 0.9341], ["Y", 0.7972, 0.0574, 0.8386], ["Y", 0.3367, 0.9634, 0.6587], ["O", 0.7321, 0.5501, 0.7373], ["Y", 0.5814, 0.8381, 0.7645], ["O", 0.17, 0.1153, 0.9014], ["Y", 0.876, 0.7322, 0.769], ["O", 0.8304, 0.9527, 0.9169], ["O", 0.8523, 0.1834, 0.6276], ["Al", 0.849, 0.8398, 0.9447], ["O", 0.9485, 0.6277, 0.802], ["Al", 0.5787, 0.5703, 0.727], ["O", 0.0926, 0.7772, 0.7463], ["O", 0.341, 0.1841, 0.9642], ["Al", 0.0901, 0.0922, 0.866], ["O", 0.834, 0.6781, 0.9656], ["O", 0.9547, 0.9433, 0.7436], ["Al", 0.8249, 0.8387, 0.6471], ["Al", 0.8537, 0.1995, 0.7652], ["Al", 0.781, 0.4591, 0.711], ["O", 0.5006, 0.0155, 0.9627], ["Y", 0.7072, 0.2716, 0.8856], ["O", 0.2507, 0.1587, 0.7464], ["Y", 0.4995, 0.2758, 0.7613], ["O", 0.9934, 0.9954, 0.9636], ["O", 0.9673, 0.9849, 0.6256], ["O", 0.6848, 0.3327, 0.9647], ["O", 0.3418, 0.1638, 0.6284], ["O", 0.8049, 0.1674, 0.6871], ["Al", 0.6547, 0.1279, 0.7099], ["O", 0.1799, 0.6687, 0.8925], ["Y", 0.3638, 0.0702, 0.9304], ["Y", 0.6575, 0.4904, 0.9337], ["Y", 0.6443, 0.9786, 0.9323], ["O", 0.1691, 0.3408, 0.9634], ["Y", 0.5366, 0.3545, 0.6613], ["O", 0.6891, 0.8349, 0.9644], ["Y", 0.6718, 0.0177, 0.6512], ["O", 0.2044, 0.3919, 0.9052], ["O", 0.6577, 0.3206, 0.6286], ["O", 0.3479, 0.5046, 0.8491], ["Y", 0.7848, 0.4066, 0.816], ["O", 0.7023, 0.8457, 0.6738], ["O", 0.0152, 0.2071, 0.859], ["O", 0.1807, 0.7986, 0.6889], ["O", 0.5189, 0.9973, 0.6875], ["O", 0.2393, 0.522, 0.6926], ["O", 0.834, 0.4529, 0.9182], ["O", 0.1577, 0.324, 0.6309], ["Y", 0.7091, 0.7613, 0.8846], ["O", 0.5052, 0.5104, 0.9644], ["Y", 0.1454, 0.1283, 0.6532], ["O", 0.0356, 0.2647, 0.7524], ["Y", 0.1789, 0.6538, 0.7217], ["O", 0.1687, 0.8443, 0.9604], ["O", 0.6675, 0.7219, 0.788], ["Y", 0.9817, 0.7624, 0.8403], ["O", 0.505, 0.0233, 0.8981], ["O", 0.4948, 0.9953, 0.6254], ["O", 0.8252, 0.2113, 0.9151], ["O", 0.499, 0.5004, 0.6308], ["O", 0.0022, 0.506, 0.6315], ["Al", 0.8376, 0.3312, 0.9461], ["Y", 0.5498, 0.5674, 0.8218], ["O", 0.5148, 0.2802, 0.9046], ["Y", 0.4518, 0.6297, 0.6638], ["O", 0.7415, 0.622, 0.8468], ["Y", 0.1421, 0.9602, 0.7164], ["O", 0.9058, 0.4244, 0.8553], ["O", 0.8381, 0.1785, 0.9657], ["O", 0.7142, 0.062, 0.7401], ["O", 0.9685, 0.8901, 0.6774], ["O", 0.9602, 0.4962, 0.7022], ["O", 0.2597, 0.1647, 0.8466], ["Y", 0.4099, 0.8223, 0.8732], ["O", 0.6753, 0.8371, 0.6244], ["Y", 0.8447, 0.9838, 0.7084], ["Y", 0.3621, 0.3449, 0.8828], ["O", 0.3473, 0.6782, 0.6296], ["O", 0.6144, 0.8476, 0.85], ["O", 0.4786, 0.4804, 0.6945]]}, "structure_after_r2scan": {"lattice_angstrom": [[9.228, 5.328, 0.0], [-9.228, 5.328, 0.0], [0.0, 0.0, 46.253]], "sites_fractional": [["Si", 0.0002, 0.5005, 0.5952], ["Si", 0.162, 0.8322, 0.593], ["Si", 0.9911, 0.9952, 0.5905], ["Si", 0.1649, 0.3323, 0.5951], ["Si", 0.3344, 0.6691, 0.5948], ["Si", 0.3358, 0.1656, 0.5928], ["Si", 0.4982, 0.4988, 0.5941], ["Si", 0.665, 0.8322, 0.5892], ["Si", 0.4986, 0.9991, 0.5904], ["Si", 0.6658, 0.3305, 0.5937], ["Si", 0.8303, 0.6673, 0.5924], ["Si", 0.8369, 0.1705, 0.5922], ["C", 0.1661, 0.6666, 0.5806], ["C", 0.3304, 0.9982, 0.5788], ["C", 0.1649, 0.1649, 0.5807], ["C", 0.3316, 0.4993, 0.581], ["C", 0.4976, 0.8317, 0.5782], ["C", 0.4999, 0.3339, 0.5797], ["C", 0.6635, 0.6631, 0.5786], ["C", 0.8311, 0.0019, 0.5773], ["C", 0.6676, 0.1667, 0.5788], ["C", 0.8335, 0.5004, 0.5807], ["C", 0.9971, 0.8317, 0.5784], ["C", 0.0027, 0.3368, 0.5799], ["Si", 0.1665, 0.6662, 0.539], ["Si", 0.3324, 0.9995, 0.538], ["Si", 0.1666, 0.1667, 0.5386], ["Si", 0.3327, 0.4997, 0.5391], ["Si", 0.4989, 0.8325, 0.5377], ["Si", 0.5001, 0.3337, 0.5385], ["Si", 0.6657, 0.665, 0.5379], ["Si", 0.8329, 0.0008, 0.5372], ["Si", 0.6672, 0.1669, 0.5381], ["Si", 0.8336, 0.5001, 0.5389], ["Si", 0.9995, 0.8326, 0.5378], ["Si", 0.001, 0.3346, 0.5386], ["C", 0.1667, 0.5, 0.5246], ["C", 0.3333, 0.8333, 0.5246], ["C", 0.1667, 1.0, 0.5246], ["C", 0.3333, 0.3333, 0.5246], ["C", 0.5, 0.6667, 0.5246], ["C", 0.5, 0.1667, 0.5246], ["C", 0.6667, 0.5, 0.5246], ["C", 0.8333, 0.8333, 0.5246], ["C", 0.6667, 1.0, 0.5246], ["C", 0.8333, 0.3333, 0.5246], ["C", 0.0, 0.6667, 0.5246], ["C", 0.0, 0.1667, 0.5246], ["Si", 0.1667, 0.5, 0.4836], ["Si", 0.3333, 0.8333, 0.4836], ["Si", 0.1667, 1.0, 0.4836], ["Si", 0.3333, 0.3333, 0.4836], ["Si", 0.5, 0.6667, 0.4836], ["Si", 0.5, 0.1667, 0.4836], ["Si", 0.6667, 0.5, 0.4836], ["Si", 0.8333, 0.8333, 0.4836], ["Si", 0.6667, 1.0, 0.4836], ["Si", 0.8333, 0.3333, 0.4836], ["Si", 0.0, 0.6667, 0.4836], ["Si", 0.0, 0.1667, 0.4836], ["C", 0.1667, 0.6667, 0.47], ["C", 0.3333, 0.0, 0.47], ["C", 0.1667, 0.1667, 0.47], ["C", 0.3333, 0.5, 0.47], ["C", 0.5, 0.8333, 0.47], ["C", 0.5, 0.3333, 0.47], ["C", 0.6667, 0.6667, 0.47], ["C", 0.8333, 0.0, 0.47], ["C", 0.6667, 0.1667, 0.47], ["C", 0.8333, 0.5, 0.47], ["C", 0.0, 0.8333, 0.47], ["C", 0.0, 0.3333, 0.47], ["Si", 0.1667, 0.6667, 0.4292], ["Si", 0.3333, 0.0, 0.4292], ["Si", 0.1667, 0.1667, 0.4292], ["Si", 0.3333, 0.5, 0.4292], ["Si", 0.5, 0.8333, 0.4292], ["Si", 0.5, 0.3333, 0.4292], ["Si", 0.6667, 0.6667, 0.4292], ["Si", 0.8333, 0.0, 0.4292], ["Si", 0.6667, 0.1667, 0.4292], ["Si", 0.8333, 0.5, 0.4292], ["Si", 0.0, 0.8333, 0.4292], ["Si", 0.0, 0.3333, 0.4292], ["C", 1.0, 0.5, 0.4157], ["C", 0.1667, 0.8333, 0.4157], ["C", 0.0, 0.0, 0.4157], ["C", 0.1667, 0.3333, 0.4157], ["C", 0.3333, 0.6667, 0.4157], ["C", 0.3333, 0.1667, 0.4157], ["C", 0.5, 0.5, 0.4157], ["C", 0.6667, 0.8333, 0.4157], ["C", 0.5, 1.0, 0.4157], ["C", 0.6667, 0.3333, 0.4157], ["C", 0.8333, 0.6667, 0.4157], ["C", 0.8333, 0.1667, 0.4157], ["Si", 1.0, 0.5, 0.3747], ["Si", 0.1667, 0.8333, 0.3747], ["Si", 0.0, 0.0, 0.3747], ["Si", 0.1667, 0.3333, 0.3747], ["Si", 0.3333, 0.6667, 0.3747], ["Si", 0.3333, 0.1667, 0.3747], ["Si", 0.5, 0.5, 0.3747], ["Si", 0.6667, 0.8333, 0.3747], ["Si", 0.5, 1.0, 0.3747], ["Si", 0.6667, 0.3333, 0.3747], ["Si", 0.8333, 0.6667, 0.3747], ["Si", 0.8333, 0.1667, 0.3747], ["C", 0.1667, 0.6667, 0.3611], ["C", 0.3333, 0.0, 0.3611], ["C", 0.1667, 0.1667, 0.3611], ["C", 0.3333, 0.5, 0.3611], ["C", 0.5, 0.8333, 0.3611], ["C", 0.5, 0.3333, 0.3611], ["C", 0.6667, 0.6667, 0.3611], ["C", 0.8333, 0.0, 0.3611], ["C", 0.6667, 0.1667, 0.3611], ["C", 0.8333, 0.5, 0.3611], ["C", 0.0, 0.8333, 0.3611], ["C", 0.0, 0.3333, 0.3611], ["H", 0.1667, 0.6667, 0.338], ["H", 0.3333, 0.0, 0.338], ["H", 0.1667, 0.1667, 0.338], ["H", 0.3333, 0.5, 0.338], ["H", 0.5, 0.8333, 0.338], ["H", 0.5, 0.3333, 0.338], ["H", 0.6667, 0.6667, 0.338], ["H", 0.8333, 0.0, 0.338], ["H", 0.6667, 0.1667, 0.338], ["H", 0.8333, 0.5, 0.338], ["H", 0.0, 0.8333, 0.338], ["H", 0.0, 0.3333, 0.338], ["Si", 0.001, 0.4987, 0.9999], ["Si", 0.1678, 0.8355, 0.997], ["Si", 0.0016, 0.0, 0.9998], ["Si", 0.1682, 0.3349, 0.9988], ["Si", 0.3335, 0.6699, 0.9993], ["Si", 0.3349, 0.1698, 0.9991], ["Si", 0.5007, 0.501, 0.0001], ["Si", 0.6696, 0.8317, 0.0002], ["Si", 0.4998, 0.002, 0.9988], ["Si", 0.6684, 0.3313, 0.0006], ["Si", 0.834, 0.6669, 0.0013], ["Si", 0.8351, 0.1668, 0.0015], ["C", 0.1658, 0.6684, 0.0124], ["C", 0.333, 0.0005, 0.0123], ["C", 0.1673, 0.1676, 0.0128], ["C", 0.334, 0.5017, 0.013], ["C", 0.5027, 0.8357, 0.0124], ["C", 0.5023, 0.3345, 0.0131], ["C", 0.6671, 0.6659, 0.0142], ["C", 0.8351, 0.9999, 0.0137], ["C", 0.6668, 0.1653, 0.0139], ["C", 0.8346, 0.4999, 0.0135], ["C", 0.0024, 0.8343, 0.013], ["C", 0.0021, 0.3342, 0.0137], ["Si", 0.1662, 0.6671, 0.0538], ["Si", 0.3328, 0.9995, 0.0537], ["Si", 0.1666, 0.1667, 0.0539], ["Si", 0.3332, 0.5001, 0.054], ["Si", 0.5006, 0.8339, 0.0538], ["Si", 0.5004, 0.3334, 0.0542], ["Si", 0.6663, 0.6664, 0.0547], ["Si", 0.8336, 0.9999, 0.0545], ["Si", 0.6661, 0.166, 0.0545], ["Si", 0.8336, 0.4999, 0.0544], ["Si", 0.0011, 0.8338, 0.0541], ["Si", 0.0008, 0.3338, 0.0544], ["C", 0.1667, 0.5, 0.0679], ["C", 0.3333, 0.8333, 0.0679], ["C", 0.1667, 1.0, 0.0679], ["C", 0.3333, 0.3333, 0.0679], ["C", 0.5, 0.6667, 0.0679], ["C", 0.5, 0.1667, 0.0679], ["C", 0.6667, 0.5, 0.0679], ["C", 0.8333, 0.8333, 0.0679], ["C", 0.6667, 1.0, 0.0679], ["C", 0.8333, 0.3333, 0.0679], ["C", 0.0, 0.6667, 0.0679], ["C", 0.0, 0.1667, 0.0679], ["Si", 0.1667, 0.5, 0.1089], ["Si", 0.3333, 0.8333, 0.1089], ["Si", 0.1667, 1.0, 0.1089], ["Si", 0.3333, 0.3333, 0.1089], ["Si", 0.5, 0.6667, 0.1089], ["Si", 0.5, 0.1667, 0.1089], ["Si", 0.6667, 0.5, 0.1089], ["Si", 0.8333, 0.8333, 0.1089], ["Si", 0.6667, 1.0, 0.1089], ["Si", 0.8333, 0.3333, 0.1089], ["Si", 0.0, 0.6667, 0.1089], ["Si", 0.0, 0.1667, 0.1089], ["C", 0.1667, 0.6667, 0.1225], ["C", 0.3333, 0.0, 0.1225], ["C", 0.1667, 0.1667, 0.1225], ["C", 0.3333, 0.5, 0.1225], ["C", 0.5, 0.8333, 0.1225], ["C", 0.5, 0.3333, 0.1225], ["C", 0.6667, 0.6667, 0.1225], ["C", 0.8333, 0.0, 0.1225], ["C", 0.6667, 0.1667, 0.1225], ["C", 0.8333, 0.5, 0.1225], ["C", 0.0, 0.8333, 0.1225], ["C", 0.0, 0.3333, 0.1225], ["Si", 0.1667, 0.6667, 0.1633], ["Si", 0.3333, 0.0, 0.1633], ["Si", 0.1667, 0.1667, 0.1633], ["Si", 0.3333, 0.5, 0.1633], ["Si", 0.5, 0.8333, 0.1633], ["Si", 0.5, 0.3333, 0.1633], ["Si", 0.6667, 0.6667, 0.1633], ["Si", 0.8333, 0.0, 0.1633], ["Si", 0.6667, 0.1667, 0.1633], ["Si", 0.8333, 0.5, 0.1633], ["Si", 0.0, 0.8333, 0.1633], ["Si", 0.0, 0.3333, 0.1633], ["C", 1.0, 0.5, 0.1768], ["C", 0.1667, 0.8333, 0.1768], ["C", 0.0, 0.0, 0.1768], ["C", 0.1667, 0.3333, 0.1768], ["C", 0.3333, 0.6667, 0.1768], ["C", 0.3333, 0.1667, 0.1768], ["C", 0.5, 0.5, 0.1768], ["C", 0.6667, 0.8333, 0.1768], ["C", 0.5, 1.0, 0.1768], ["C", 0.6667, 0.3333, 0.1768], ["C", 0.8333, 0.6667, 0.1768], ["C", 0.8333, 0.1667, 0.1768], ["Si", 1.0, 0.5, 0.2177], ["Si", 0.1667, 0.8333, 0.2177], ["Si", 0.0, 0.0, 0.2177], ["Si", 0.1667, 0.3333, 0.2177], ["Si", 0.3333, 0.6667, 0.2177], ["Si", 0.3333, 0.1667, 0.2177], ["Si", 0.5, 0.5, 0.2177], ["Si", 0.6667, 0.8333, 0.2177], ["Si", 0.5, 1.0, 0.2177], ["Si", 0.6667, 0.3333, 0.2177], ["Si", 0.8333, 0.6667, 0.2177], ["Si", 0.8333, 0.1667, 0.2177], ["C", 0.1667, 0.6667, 0.2314], ["C", 0.3333, 0.0, 0.2314], ["C", 0.1667, 0.1667, 0.2314], ["C", 0.3333, 0.5, 0.2314], ["C", 0.5, 0.8333, 0.2314], ["C", 0.5, 0.3333, 0.2314], ["C", 0.6667, 0.6667, 0.2314], ["C", 0.8333, 0.0, 0.2314], ["C", 0.6667, 0.1667, 0.2314], ["C", 0.8333, 0.5, 0.2314], ["C", 0.0, 0.8333, 0.2314], ["C", 0.0, 0.3333, 0.2314], ["H", 0.1667, 0.6667, 0.2545], ["H", 0.3333, 0.0, 0.2545], ["H", 0.1667, 0.1667, 0.2545], ["H", 0.3333, 0.5, 0.2545], ["H", 0.5, 0.8333, 0.2545], ["H", 0.5, 0.3333, 0.2545], ["H", 0.6667, 0.6667, 0.2545], ["H", 0.8333, 0.0, 0.2545], ["H", 0.6667, 0.1667, 0.2545], ["H", 0.8333, 0.5, 0.2545], ["H", 0.0, 0.8333, 0.2545], ["H", 0.0, 0.3333, 0.2545], ["Y", 0.1155, 0.4419, 0.8679], ["O", 0.8306, 0.6854, 0.6285], ["O", 0.6268, 0.7408, 0.7277], ["O", 0.1495, 0.8322, 0.6286], ["O", 0.7783, 0.2936, 0.7755], ["Y", 0.9727, 0.6537, 0.6606], ["Y", 0.4155, 0.1003, 0.8295], ["O", 0.9872, 0.484, 0.9637], ["O", 0.331, 0.6782, 0.9645], ["O", 0.8563, 0.719, 0.9149], ["O", 0.5123, 0.7642, 0.9088], ["O", 0.0446, 0.8924, 0.7996], ["Y", 0.2208, 0.8205, 0.7871], ["O", 0.9306, 0.9164, 0.8565], ["O", 0.0662, 0.1834, 0.6903], ["Y", 0.0292, 0.1724, 0.9306], ["Y", 0.0656, 0.0844, 0.7787], ["O", 0.391, 0.049, 0.7841], ["O", 0.3394, 0.7355, 0.7601], ["O", 0.6459, 0.1567, 0.8407], ["O", 0.8442, 0.0654, 0.7929], ["O", 0.7477, 0.5075, 0.6779], ["Y", 0.0282, 0.6576, 0.9295], ["Y", 0.2362, 0.3288, 0.7224], ["O", 0.5457, 0.3469, 0.8073], ["Y", 0.0047, 0.3411, 0.6658], ["O", 0.2755, 0.8579, 0.8347], ["O", 0.6302, 0.2643, 0.7177], ["O", 0.5325, 0.5334, 0.903], ["O", 0.2988, 0.1076, 0.684], ["O", 0.4382, 0.4353, 0.7508], ["Y", 0.368, 0.5543, 0.9348], ["Y", 0.7936, 0.0478, 0.8389], ["Y", 0.3333, 0.9517, 0.6588], ["O", 0.7275, 0.537, 0.7372], ["Y", 0.5753, 0.8235, 0.764], ["O", 0.1657, 0.1076, 0.9017], ["Y", 0.8701, 0.7191, 0.7689], ["O", 0.8269, 0.9451, 0.9169], ["O", 0.8488, 0.1772, 0.6278], ["Al", 0.8464, 0.8337, 0.945], ["O", 0.9404, 0.6138, 0.802], ["Al", 0.5737, 0.556, 0.7266], ["O", 0.0872, 0.7643, 0.7464], ["O", 0.3396, 0.178, 0.9641], ["Al", 0.086, 0.0816, 0.8662], ["O", 0.8328, 0.6727, 0.9656], ["O", 0.9482, 0.9295, 0.7436], ["Al", 0.8222, 0.8302, 0.6469], ["Al", 0.8483, 0.1855, 0.7651], ["Al", 0.7763, 0.4461, 0.7109], ["O", 0.4999, 0.0105, 0.9629], ["Y", 0.7027, 0.2625, 0.8858], ["O", 0.2441, 0.1448, 0.7464], ["Y", 0.4941, 0.2621, 0.7612], ["O", 0.9908, 0.9899, 0.9637], ["O", 0.9633, 0.9791, 0.626], ["O", 0.683, 0.3277, 0.9648], ["O", 0.3422, 0.1619, 0.6286], ["O", 0.801, 0.1561, 0.6872], ["Al", 0.6508, 0.1151, 0.7099], ["O", 0.1765, 0.6588, 0.8925], ["Y", 0.3608, 0.0603, 0.9313], ["Y", 0.6553, 0.4834, 0.934], ["Y", 0.641, 0.9703, 0.9329], ["O", 0.1677, 0.3361, 0.9634], ["Y", 0.5355, 0.3502, 0.6601], ["O", 0.6878, 0.8298, 0.9645], ["Y", 0.6692, 0.0085, 0.6509], ["O", 0.2001, 0.383, 0.9052], ["O", 0.6607, 0.3209, 0.6284], ["O", 0.3428, 0.492, 0.849], ["Y", 0.7783, 0.3917, 0.8159], ["O", 0.6989, 0.8344, 0.6739], ["O", 0.0115, 0.1966, 0.8591], ["O", 0.1766, 0.7862, 0.6891], ["O", 0.5151, 0.9833, 0.6877], ["O", 0.2343, 0.5095, 0.693], ["O", 0.8321, 0.4458, 0.9181], ["O", 0.1569, 0.3189, 0.6313], ["Y", 0.704, 0.7515, 0.885], ["O", 0.5043, 0.5052, 0.9645], ["Y", 0.1438, 0.1201, 0.653], ["O", 0.0302, 0.2509, 0.7523], ["Y", 0.1726, 0.64, 0.7218], ["O", 0.1661, 0.838, 0.9607], ["O", 0.662, 0.7084, 0.7878], ["Y", 0.9748, 0.7501, 0.8401], ["O", 0.5019, 0.0137, 0.8983], ["O", 0.4951, 0.9948, 0.6258], ["O", 0.8199, 0.2032, 0.9153], ["O", 0.4977, 0.4976, 0.6306], ["O", 0.0009, 0.5009, 0.6314], ["Al", 0.8349, 0.3252, 0.9463], ["Y", 0.544, 0.5547, 0.8217], ["O", 0.5115, 0.2715, 0.9046], ["Y", 0.4487, 0.6225, 0.664], ["O", 0.7345, 0.6101, 0.8469], ["Y", 0.1356, 0.9471, 0.716], ["O", 0.9012, 0.4115, 0.8548], ["O", 0.8374, 0.1738, 0.9658], ["O", 0.7095, 0.0481, 0.7401], ["O", 0.9637, 0.8784, 0.6774], ["O", 0.9553, 0.4838, 0.7022], ["O", 0.2552, 0.1522, 0.8469], ["Y", 0.4068, 0.8117, 0.874], ["O", 0.6746, 0.8322, 0.6244], ["Y", 0.8395, 0.9716, 0.7082], ["Y", 0.3573, 0.3343, 0.8831], ["O", 0.3482, 0.6793, 0.6302], ["O", 0.6113, 0.8383, 0.8504], ["O", 0.4737, 0.4687, 0.694]]}, "definitions": "The barrier for holes is the channel's valence edge less the insulator's, and that for electrons is the insulator's conduction edge less the channel's. By our own rule, the glass's valence edge passes over one filled level for every 20 anions, which in oxides usually puts it 0.2 to 0.7 eV under the highest, and with nitrogen can put it further. Its conduction edge passes over up to as many empty levels that are spread over fewer than ten atoms.", "run_times": ["r²SCAN and HSE06 on the channel's crystal (8 atoms): 8 s on 16 vCPUs (Intel Xeon).", "melt, quench and vibrations of the glass with PET-MAD, 6 runs (100 atoms): 1,628 to 1,835 s each on 4 vCPUs (AMD EPYC, Intel Xeon).", "r²SCAN relaxation of the glass in the DFT code, 6 runs (100 atoms): 88 to 340 s each on 16 vCPUs (AMD EPYC, Intel Xeon).", "levels of the glass in the DFT code, once with HSE06 and twice with dielectric-dependent PBE0, 6 runs (100 atoms): 212 to 380 s each on 16 vCPUs (AMD EPYC, Intel Xeon).", "melt and quench of the insulator on the channel with PET-MAD, 10 runs (280 atoms): 792 to 1,312 s each on 16 vCPUs (AMD EPYC, Intel Xeon).", "r²SCAN relaxation of the stack in the DFT code, 10 runs (376 atoms): 216 to 580 s each on 16 vCPUs (AMD EPYC, Intel Xeon)."]}